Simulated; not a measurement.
{"material": "amorphous Ti₄₂Ta₄₀Si₁₁Ba₇ oxide", "nominal_atomic_percent": {"Ba": 2.24, "O": 68.05, "Si": 3.51, "Ta": 12.78, "Ti": 13.42}, "how_its_cells_were_made": "The learned potential PET-MAD-S 1.6 cooled 6 melts of about 100 atoms (starting temperature 3900 to 4500 K) at 85 to 98 K/ps, with its pressure corrected to DFT's, to 45% of their starting temperature, and then to 300 K in a few ps. VASP, in r²SCAN+rVV10 without spin, then relaxed each glass's atoms and volume at 0 K. Springs kept the hot anions from pairing. So fast a quench leaves more disorder than a real glass has, and the composition may really crystallise or unmix.", "cell": "Number 6 of 6. One cell's values scatter about the glass's.", "atoms_in_the_cell": {"Ba": 2, "O": 66, "Si": 3, "Ta": 12, "Ti": 14}, "structure": {"method": "A learned potential's quench, last relaxed in r²SCAN+rVV10 by our DFT code.", "cubic_cell_side_angstrom": 10.712, "positions_angstrom": {"Ba": [[3.01, 9.94, 8.36], [8.75, 6.56, 6.89]], "O": [[2.89, 3.85, 5.34], [4.68, 10.31, 6.06], [1.24, 0.52, 9.92], [4.48, 1.76, 7.55], [3.89, 3.06, 1.98], [0.59, 0.11, 2.05], [4.46, 8.99, 3.84], [8.8, 0.07, 9.91], [1.52, 4.41, 9.84], [8.33, 8.2, 1.61], [10.58, 1.27, 7.21], [2.07, 7.42, 1.88], [9.4, 2.74, 4.85], [8.04, 5.29, 2.08], [1.63, 7.46, 9.66], [2.67, 9.38, 0.54], [6.47, 7.21, 3.1], [3.98, 0.82, 10.38], [4.4, 7.53, 8.99], [8.81, 0.29, 2.45], [8.18, 1.01, 6.67], [8.09, 4.51, 10.26], [3.82, 1.68, 4.52], [7.97, 3.81, 7.64], [6.28, 10.7, 8.26], [9.89, 5.62, 3.63], [10.35, 5.76, 8.84], [1.97, 3.02, 7.67], [1.64, 6.44, 4.28], [9.43, 2.47, 9.02], [3.04, 5.52, 7.71], [6.73, 2.39, 9.52], [5.72, 1.46, 2.15], [10.48, 6.19, 0.93], [10.57, 4.08, 6.81], [10.56, 8.96, 0.31], [6.46, 9.08, 10.33], [6.44, 9.65, 2.37], [10.14, 0.22, 4.78], [4.49, 8.02, 1.36], [8.15, 9.24, 7.16], [7.15, 2.97, 3.21], [6.53, 6.48, 0.33], [2.29, 0.54, 6.14], [4.05, 3.45, 9.86], [6.77, 10.56, 4.76], [5.69, 7.7, 6.03], [3.15, 0.1, 2.57], [8.79, 7.88, 9.35], [3.05, 7.96, 6.55], [8.12, 8.09, 4.66], [1.84, 4.54, 2.38], [7.69, 5.01, 4.88], [5.03, 4.04, 3.77], [10.55, 9.81, 8.14], [3.4, 5.71, 0.42], [6.04, 3.97, 1.12], [6.22, 2.52, 5.85], [10.32, 8.01, 3.0], [9.82, 2.89, 2.34], [2.07, 9.16, 4.21], [10.49, 8.62, 5.85], [1.78, 2.36, 0.88], [0.89, 6.44, 6.79], [1.38, 2.16, 3.79], [5.45, 5.22, 6.68]], "Si": [[5.54, 3.1, 2.4], [7.12, 5.07, 0.73], [8.02, 3.29, 9.2]], "Ta": [[10.5, 1.32, 3.33], [7.75, 9.53, 9.06], [2.44, 0.61, 0.82], [6.18, 0.72, 6.49], [8.73, 3.93, 3.45], [0.89, 6.11, 2.55], [10.5, 7.2, 10.07], [1.25, 4.84, 7.99], [1.41, 7.77, 5.55], [4.37, 6.76, 7.28], [8.49, 7.08, 3.15], [9.35, 2.66, 6.8]], "Ti": [[6.06, 4.23, 5.3], [6.99, 0.46, 2.95], [6.16, 8.54, 4.49], [9.67, 10.18, 6.49], [2.92, 3.23, 3.64], [2.72, 3.92, 0.39], [2.97, 2.28, 6.41], [6.32, 8.12, 1.18], [3.37, 10.61, 4.73], [3.25, 7.37, 10.68], [10.41, 0.68, 9.08], [4.94, 2.04, 9.37], [9.92, 9.42, 1.85], [3.15, 8.91, 2.46]]}}, "density": {"method": "The volume that VASP's r²SCAN+rVV10 gave after the learned potential's quench.", "known_error": "It was 4% from the measured density (root mean square) in 45 oxide glasses and dense films.", "g_per_cm3": 5.75}, "thermal_conductivity": {"method": "Calculated by the harmonic theory of Allen and Feldman, in r²SCAN+rVV10 without spin, by our plane-wave PAW DFT code. That relaxed the cell's atoms again at its volume, to 0.003 eV/Å, and found its force constants by perturbation theory, at 500 eV and Γ. They were interpolated to 4×4×4 wavevectors, with the long-ranged forces of the Born charges. A mode's diffusivity sums its couplings to the others by the heat flux, and we gave that sum's delta function a Gaussian's standard deviation of 1.2 meV, which is four spacings of the lower half of the modes. The modes have Bose–Einstein statistics, and the structure is frozen at every temperature. Anharmonicity, the long free paths of sound waves, any electrons' heat and a film's interfaces are left out.", "known_error": "It usually reads low, and it failed its check on films. For about 55 bulk oxide glasses at room temperature, it gave a median 0.8 of the measured value, and 0.65 to 1.1 for eight in ten. About a quarter of those were measured as diffusivities, which we multiplied by our own heat capacities. For 19 oxide and nitride films the median was 0.8 too, but that range was 0.5 to 1.6, and it predicted the changes between one laboratory's films no better than assuming none. In–Zn and In–Ga–Zn oxides read 0.45 to 0.75, and no oxide of Hf or Zr could be checked. Other temperatures are nearly unchecked, and the cold values can be much lower still, as Si₃N₄'s was at 100 K.", "at_300_k_w_per_m_k": 0.807, "along_x_y_and_z_at_300_k_w_per_m_k": [0.765, 0.84, 0.814], "by_temperature_w_per_m_k": {"100 K": 0.385, "150 K": 0.544, "200 K": 0.66, "250 K": 0.745, "300 K": 0.807, "400 K": 0.888, "500 K": 0.935, "600 K": 0.964}}, "dielectric_response": {"method": "Perturbation theory in r²SCAN+rVV10 by our DFT code, on a shifted 2×2×2 mesh, with the ions' part from the harmonic modes at Γ. One soft mode can dominate that part in a cell.", "known_error": "These weren't themselves checked against measurements. In 356 oxide cells both constants were a median 2% above those of a method in VASP, whose static constant erred by about 25% against measured oxides. That one was 1.6 to 1.8 times too high for five of nine films with much La or Zr, and only 0.4 to 0.6 of the four highest measured constants, those of Nb₂O₅, SrTa₂O₆, LaLuO₃ and a bismuth borate.", "electronic_dielectric_constant": 4.6, "static_dielectric_constant": 20.7, "mean_born_charges_e": {"Ba": 2.89, "O": -2.46, "Si": 3.91, "Ta": 6.33, "Ti": 4.94}}, "run_times": ["r²SCAN+rVV10 relaxation, perturbation theory with a field and Allen–Feldman sums in our DFT code (97 atoms): 639 s on 16 vCPUs (AMD EPYC)."]}